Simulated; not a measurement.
{"formula": "Ba6InI5", "space_group": "C2/m", "property": "relaxed structure and formation energy", "method": {"name": "r²SCAN+rVV10", "program": "dft"}, "notes": ["A learned potential took the relaxation's first steps, and DFT finished it. No distortion of lower symmetry was looked for, except any that an order of spins or orbitals brings, so the crystal may be unstable against one.", "The values with spin–orbit coupling rest on a further run, with no atom moved. All the others leave it out.", "The hull is built from a list of measured and predicted phases of these elements, in the same method. Most of those were relaxed by a learned potential and then loosely by DFT, which in a few left the potential's cell as it was.", "The states at the Fermi level are averaged over about 0.1 eV.", "A label such as Ba1 counts that element's sites, in the structure's order.", "The formation energy is relative to bcc Ba, fcc In and solid I₂.", "Our list of phases has no other structure of this formula, so none was compared."], "values": {"formation_energy_eV_per_atom": -1.456, "energy_above_hull_meV_per_atom": 0, "cohesive_energy_eV_per_atom": 3.39, "band_gap_eV": 0.0, "states_at_fermi_level_per_eV_per_atom": 0.42, "unenhanced_sommerfeld_coefficient_mJ_per_K2_per_mol_of_atoms": 0.98, "density_g_per_cm3": 5.0, "volume_Å3_per_atom": 43.52, "magnetic_order": "none", "formation_energy_with_spin_orbit_eV_per_atom": -1.446, "band_gap_with_spin_orbit_eV": 0.0, "states_at_fermi_level_with_spin_orbit_per_eV_per_atom": 0.42, "dimensions_of_bonding": 3, "is_polar": false, "nearest_neighbours_Å": {"Ba–In": 3.36, "Ba–I": 3.52}, "neighbours": {"Ba1": "1 In at 3.38 Å and 5 I (2 at 3.54, 2 at 3.57 and 1 at 3.65 Å)", "Ba2": "1 In at 3.36 Å and 5 I (2 at 3.52, 2 at 3.54 and 1 at 3.59 Å)", "In": "6 Ba (4 at 3.36 and 2 at 3.38 Å) [octahedron]", "I1": "6 Ba (4 at 3.54 and 2 at 3.65 Å)", "I2": "6 Ba (2 at 3.52 and 4 at 3.54 Å)", "I3": "6 Ba (2 at 3.52, 2 at 3.57 and 2 at 3.59 Å)"}, "lowest_mixture_of_other_formulas": [{"formula": "Ba5InI4", "space_group": "I4/m", "share_of_atoms": 0.833, "formation_energy_eV_per_atom": -1.428, "structure_is_from": "Alexandria"}, {"formula": "BaI2", "space_group": "Pnma", "share_of_atoms": 0.125, "formation_energy_eV_per_atom": -2.096, "structure_is_from": "the Materials Project"}, {"formula": "Ba", "share_of_atoms": 0.042}], "energy_above_that_mixture_meV_per_atom": -4}, "structure": {"cell": {"a": 8.702, "b": 14.865, "c": 8.546, "beta": 109.13}, "sites": [["Ba", "4i", 0.2345, 0, 0.7535], ["Ba", "8j", 0.2381, 0.1599, 0.2381], ["In", "2a", 0, 0, 0], ["I", "2d", 0, 0.5, 0.5], ["I", "4g", 0, 0.3359, 0], ["I", "4h", 0, 0.1751, 0.5]], "relaxed_in": "r²SCAN+rVV10", "before_relaxation": {"source": "a calculated one from the Alexandria database", "space_group": "C2/m", "cell": {"a": 8.847, "b": 15.127, "c": 8.699, "beta": 109.16}, "sites": [["Ba", "4i", 0.232, 0, 0.7557], ["Ba", "8j", 0.2356, 0.1583, 0.2355], ["In", "2a", 0, 0, 0], ["I", "2d", 0, 0.5, 0.5], ["I", "4g", 0, 0.3362, 0], ["I", "4h", 0, 0.1757, 0.5]]}}, "notes_on_the_results": {"notes": ["Through its 5 I, each Ba shares edges with 8 Ba, and corners with 9 Ba (Ba–I–Ba 84 to 180°). That count leaves out In.", "The relaxed crystal is itself among the listed phases, one from Alexandria.", "No moments survive from a start with parallel spins."], "on_the_method": {"known_error": "On compounds with a large volume per atom in our tests, it missed measured formation enthalpies by 0.06 eV per atom and volumes by 1.7% on average. Its competing phases and elements may have used any of our builds. Put on one zero, their energies agreed within 0.13 meV per atom in nine of ten, but about one magnetic run in fifty ended in another state."}}, "run_times": {"relaxation_and_ground_state": ["The learned potential PET-MAD, first guess at the structure, which DFT may not use (12 atoms): 9 s on 4 vCPUs (AMD EPYC).", "r²SCAN+rVV10 single point, 3 runs (12 atoms): from 12 s (3×3×3 k-mesh, spin-polarised) to 19 s (4×4×4 k-mesh, spin-polarised, light settings) on 16 vCPUs, summing to 44 s.", "r²SCAN+rVV10 relaxation, 2 runs (12 atoms): 15 s (192 k-points, 3 steps) and 40 s (80 k-points, 6 steps) on 16 vCPUs.", "r²SCAN+rVV10 single point with band energies (12 atoms, 96 k-points, bands at 160 k-points): 49 s on 16 vCPUs (Intel Xeon).", "r²SCAN+rVV10 single point with density of states (12 atoms, 36 k-points, 288-point k-mesh for the density of states): 11 s on 16 vCPUs (AMD EPYC).", "r²SCAN+rVV10+SOC single point with density of states (12 atoms, 36 k-points, 288-point k-mesh for the density of states): 98 s on 16 vCPUs (Intel Xeon).", "Together these used 69 vCPU-minutes."]}}